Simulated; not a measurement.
{"formula": "La2Ru2Ir3B4", "space_group": "Fmmm", "property": "relaxed structure and formation energy", "method": {"name": "r²SCAN", "program": "dft", "known_error": "On alloys and other crystals with few anions or none in our tests, it missed measured formation enthalpies by 0.05 eV per atom and volumes by 1.5% on average. Its competing phases and elements may have used one too. Put on one zero, their energies agreed within 0.13 meV per atom in nine of ten, but about one magnetic run in fifty ended in another state."}, "notes": ["A learned potential took the relaxation's first steps, and DFT finished it. No distortion of lower symmetry was looked for, except any that an order of spins or orbitals brings, so the crystal may be unstable against one.", "The values with spin–orbit coupling rest on a further run, with no atom moved. All the others leave it out.", "The hull is built from a list of measured and predicted phases of these elements, in the same method. Most of those were relaxed by a learned potential and then loosely by DFT, which in a few left the potential's cell as it was.", "In our tests the cohesive energies of 22 transition metals missed by 0.4 eV per atom on average, and a compound carries its elements' errors in proportion.", "The states at the Fermi level are averaged over about 0.1 eV.", "A label such as Ir1 counts that element's sites, in the structure's order.", "Our list of phases has no other structure of this formula, so none was compared."], "values": {"formation_energy_eV_per_atom": -0.727, "energy_above_hull_meV_per_atom": 0, "cohesive_energy_eV_per_atom": 6.78, "band_gap_eV": 0.0, "states_at_fermi_level_per_eV_per_atom": 0.56, "unenhanced_sommerfeld_coefficient_mJ_per_K2_per_mol_of_atoms": 1.31, "density_g_per_cm3": 11.52, "volume_Å3_per_atom": 14.42, "magnetic_order": "none", "formation_energy_with_spin_orbit_eV_per_atom": -0.72, "band_gap_with_spin_orbit_eV": 0.0, "states_at_fermi_level_with_spin_orbit_per_eV_per_atom": 0.57, "dimensions_of_bonding": 3, "is_polar": false, "nearest_neighbours_Å": {"Ir–B": 2.15, "Ru–B": 2.19, "La–Ir": 3.12}, "neighbours": {"La": "6 Ir (4 at 3.12 and 2 at 3.20 Å), 8 B (2 at 3.14, 4 at 3.23 and 2 at 3.33 Å), 3 La (1 at 3.19 and 2 at 3.77 Å) and 4 Ru at 3.26 Å", "Ru": "4 B at 2.19 Å, 2 Ru at 2.78 Å, 4 Ir (2 at 2.85 and 2 at 2.87 Å) and 4 La at 3.26 Å", "Ir1": "4 B at 2.20 Å, 4 Ru at 2.85 Å and 4 La at 3.20 Å", "Ir2": "4 B at 2.15 Å, 2 Ir at 2.78 Å, 2 Ru at 2.87 Å and 4 La at 3.12 Å", "B": "3 Ir (2 at 2.15 and 1 at 2.20 Å), 2 Ru at 2.19 Å and 4 La (1 at 3.14, 2 at 3.23 and 1 at 3.33 Å)"}, "lowest_mixture_of_other_formulas": [{"formula": "LaIr2B2", "space_group": "Fddd", "share_of_atoms": 0.682, "formation_energy_eV_per_atom": -0.848, "structure_is_by_analogy": true}, {"formula": "LaRu2B2", "space_group": "Fddd", "share_of_atoms": 0.227, "formation_energy_eV_per_atom": -0.593, "structure_is_by_analogy": true}, {"formula": "Ru", "share_of_atoms": 0.091}], "energy_above_that_mixture_meV_per_atom": -14}, "structure": {"cell": {"a": 5.56, "b": 9.934, "c": 11.486}, "sites": [["La", "8i", 0, 0, 0.3611], ["Ru", "8e", 0.25, 0.25, 0], ["Ir", "4a", 0, 0, 0], ["Ir", "8f", 0.25, 0.25, 0.25], ["B", "16m", 0, 0.1647, 0.1279]], "relaxed_in": "r²SCAN", "before_relaxation": {"source": "a calculated one from the Open Quantum Materials Database", "space_group": "Fmmm", "cell": {"a": 5.574, "b": 9.985, "c": 11.516}, "sites": [["La", "8i", 0, 0, 0.3608], ["Ru", "8e", 0.25, 0.25, 0], ["Ir", "4a", 0, 0, 0], ["Ir", "8f", 0.25, 0.25, 0.25], ["B", "16m", 0, 0.1629, 0.1287]]}}, "notes_on_the_results": {"notes": ["The formation energy is relative to double hcp La, hcp Ru, fcc Ir and α-rhombohedral B.", "The relaxed crystal is itself among the listed phases, one from OQMD.", "No lower state came from starting with parallel or opposed spins."]}, "run_times": {"relaxation_and_ground_state": ["The learned potential PET-MAD, first guess at the structure, which DFT may not use (11 atoms): 16 s on 4 vCPUs (AMD EPYC).", "r²SCAN single point, 6 runs (11 atoms): from 10 s (256 k-points, light settings) to 32 s (240 k-points, spin-polarised, light settings) on 4 vCPUs (AMD EPYC), summing to 2.0 min.", "r²SCAN single point, 6 runs: from 11 s (11 atoms, 640 k-points) to 61 s (22 atoms, 128 k-points, spin-polarised, light settings) on 16 vCPUs (AMD EPYC), summing to 2.4 min.", "r²SCAN relaxation (11 atoms, 240 k-points, 6 steps): 10 s on 16 vCPUs (AMD EPYC).", "r²SCAN single point with band energies (11 atoms, 7×7×7 k-mesh, bands at 258 k-points): 13 s on 16 vCPUs (AMD EPYC).", "r²SCAN single point with density of states (11 atoms, 162 k-points, 1,296-point k-mesh for the density of states): 13 s on 16 vCPUs (AMD EPYC).", "r²SCAN+SOC single point with density of states (11 atoms, 162 k-points, 1,296-point k-mesh for the density of states): 36 s on 16 vCPUs (AMD EPYC).", "Together these used 67 vCPU-minutes."]}}